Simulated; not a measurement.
{"formula": "VSbO4", "space_group": "P2_1/c", "property": "lattice thermal conductivity", "of": {"temperature_K": 600}, "method": {"name": "the phonons' Boltzmann equation with three-phonon, four-phonon and isotope scattering but none by spins, and wave-like tunnelling between branches, on forces from r²SCAN", "program": "The DFT code, phono3py 4.13 and FourPhonon 1.3, with our own scripts for the force constants", "known_error": "In our test of r²SCAN near 300 K on 44 crystals that are bonded in three dimensions, it lay typically 13% above single crystals' measured values and 50% above polycrystals', and one in ten was off by a factor of 2. None of those was a metal or a magnet, or held hydrogen."}, "notes": ["The conductivity is a mean over directions, for the perfect lattice as it is at 0 K, whether or not that survives to this temperature.", "The force constants were fitted to the forces in 58 randomly displaced supercells, with Born charges found by perturbation theory with PBEsol+U, on the crystal as relaxed in that, with a U of 2.4 eV on V.", "The forces are those of the antiferromagnetic state that was calculated, at 0 K. Heat that the spins carry is left out, and so is their scattering of phonons. That scattering would lower the lattice's part, above all where the spins are disordered. In our test at 300 K, MnF₂, MnO and MnTe, and NiO and Fe₂O₃ with a U, came out at 0.7 to 1.4 times their measured conductivities, but Cr₂O₃ at 3.4 times.", "The strongest bonds set the cubic forces' share, which says little of a loosely held atom.", "The carriers' medians are weighted by the heat that each mode carries, and that of the free path needn't be the product of the other two. These medians follow whichever modes still carry the heat, so more scattering can raise them.", "Branches are counted from the lowest at each wavevector.", "The phonons' mesh has 729 wavevectors, and a listed mode's share of the heat is that of all its equivalent wavevectors together. The modes nearest Γ also stand for the longer waves that the mesh misses, so their shares, and those of the lowest frequencies, depend on the mesh.", "Tunnelling between branches is in the conductivity, and is left out of the shares of the heat and of the medians.", "The crystal is taken as perfectly ordered, and any mixing of its elements on one kind of site, as in a solid solution, would usually lower the conductivity, and greatly if their masses differ widely.", "An element's sites are numbered in the order in which the structure lists them.", "The heat capacity and the diffusivity too are the vibrations' alone.", "Wavevectors q are in the reciprocal axes of the conventional cell.", "The values leave out spin–orbit coupling.", "The remaining notes are on the crystal's structure and ground state.", "r²SCAN can choose the wrong magnetic order, or give one to a crystal that really has none."], "caution": "The crystal's structure or ground state is in some doubt; see the notes after the results.", "values": {"conductivity_W_per_m_K": 13, "conductivity_by_axis_W_per_m_K": {"a": 12, "b": 11, "c": 14}, "principal_conductivities_W_per_m_K": [11, 12, 15], "isotopically_pure_conductivity_W_per_m_K": 13, "conductivity_in_100_nm_grains_W_per_m_K": 8.6, "conductivity_by_axis_within_one_100_nm_grain_W_per_m_K": {"a": 7.8, "b": 7.7, "c": 9.6}, "frequency_below_which_heat_is_carried_in_100_nm_grains_cm-1": {"50%": 120, "90%": 321}, "percent_of_heat_by_the_lowest_three_branches_in_100_nm_grains": 69, "lattice_thermal_diffusivity_mm2_per_s": 3.7, "isochoric_heat_capacity_MJ_per_m3_K": 3.44, "heat_carriers": {"median_free_path_nm": 32, "median_speed_km_per_s": 4.1, "median_lifetime_ps": 6.9, "percent_of_heat_capacity_that_carries_half_the_heat": 1.3}, "frequency_below_which_heat_is_carried_cm-1": {"50%": 100, "90%": 256}, "percent_of_heat_by_frequency_cm-1": {"0 to 50": 14, "50 to 100": 36, "100 to 150": 26, "150 to 200": 9, "200 to 250": 5, "250 to 300": 3, "300 to 350": 2, "350 to 400": 3, "over 400": 2}, "percent_of_heat_by_branch": {"1": 36, "2": 21, "3": 21, "4": 3, "5": 2, "6": 2, "7 to 36": 15}, "modes_that_carry_the_most_heat": [{"branch": 3, "at": "q = (1/9, 0, 0)", "equivalent_wavevectors": 2, "frequency_cm-1": 60, "speed_km_per_s": 8.3, "lifetime_ps": 36, "percent_of_heat": 2.9}, {"branch": 3, "at": "q = (0, 0, 1/9)", "equivalent_wavevectors": 2, "frequency_cm-1": 59, "speed_km_per_s": 8.2, "lifetime_ps": 30, "percent_of_heat": 2.4}, {"branch": 1, "at": "q = (1/9, 1/9, 0)", "equivalent_wavevectors": 4, "frequency_cm-1": 40, "speed_km_per_s": 4.2, "lifetime_ps": 44, "percent_of_heat": 1.8}, {"branch": 1, "at": "q = (0, 0, 1/9)", "equivalent_wavevectors": 2, "frequency_cm-1": 30, "speed_km_per_s": 4.2, "lifetime_ps": 81, "percent_of_heat": 1.7}, {"branch": 3, "at": "q = (0, 1/9, 0)", "equivalent_wavevectors": 2, "frequency_cm-1": 54, "speed_km_per_s": 6.7, "lifetime_ps": 22, "percent_of_heat": 1.4}, {"branch": 1, "at": "q = (0, 1/9, 0)", "equivalent_wavevectors": 2, "frequency_cm-1": 34, "speed_km_per_s": 4.2, "lifetime_ps": 56, "percent_of_heat": 1.4}, {"branch": 1, "at": "q = (1/9, 0, −1/9)", "equivalent_wavevectors": 2, "frequency_cm-1": 34, "speed_km_per_s": 4.2, "lifetime_ps": 66, "percent_of_heat": 1.4}, {"branch": 1, "at": "q = (0, 1/9, 1/9)", "equivalent_wavevectors": 4, "frequency_cm-1": 39, "speed_km_per_s": 4.2, "lifetime_ps": 34, "percent_of_heat": 1.4}], "heat_capacity_weighted_anharmonic_linewidth_percent_of_frequency": 1.8, "cubic_forces_at_classical_thermal_displacements_percent_of_harmonic": 19, "four_phonon_percent_of_heat_carrying_phonons_scattering": 5, "tunnelling_percent_of_conductivity": 4}, "structure": {"cell": {"a": 5.547, "b": 4.618, "c": 5.573, "beta": 112.17}, "sites": [["V", "2a", 0, 0, 0], ["Sb", "2d", 0.5, 0, 0.5], ["O", "4e", 0.1576, 0.194, 0.3535], ["O", "4e", 0.3493, 0.6999, 0.6586]], "relaxed_in": "r²SCAN", "starting_structure": "a calculated one from the Alexandria database"}, "ground_state": {"method": "r²SCAN", "program": "dft", "energy_above_hull_meV_per_atom": 0, "magnetic_order": "antiferromagnetic"}, "notes_on_the_results": {"notes": ["The direction of the lowest principal value lies along b.", "The conductivity would be 5% higher without four-phonon scattering, and 1% higher in the relaxation-time approximation.", "Our own correction for the longest sound waves, which phono3py's mesh samples poorly, gives 11% of the conductivity.", "The grains' walls are taken to scatter every phonon. The conductivity in grains includes 0.45 W/(m K) of tunnelling, which was calculated again with the walls' scattering added to the modes' widths. The values by axis within one grain include tunnelling.", "Tunnelling isn't calculated again for the mean values without four-phonon scattering and with one isotope of each element, but is held at 0.45 W/(m K).", "By the fitted force constants, the lowest optical mode at Γ is 135 cm⁻¹, with 100% of its kinetic energy on O (69% on O2 and 31% on O1); and the lowest mode of the waves that double the cell, at q = (1/2, 1/2, 1/2), is 99 cm⁻¹, with 67% of its kinetic energy on Sb, 19% on V and 13% on O. A mode can be low because its atoms are heavy, so these shares needn't show which atom is held most loosely.", "A separate calculation of its harmonic spectrum, by frozen waves, found no imaginary mode at its own wavevectors.", "The remaining notes are on the crystal's structure and ground state.", "Without a U, the gap in r²SCAN of a compound with moments on an open d shell can be several times too narrow."]}, "run_times": {"this_property": ["Drawing of randomly displaced supercells: 2 s on 4 vCPUs (AMD EPYC).", "r²SCAN single point, 62 runs (spin-polarised): from 29 s (72 atoms, 12 k-points) to 5.0 min (120 atoms, 12 k-points) on 16 vCPUs, summing to 1.7 h.", "PBEsol+U single point, 4 runs (24 atoms, spin-polarised): from 10 s (24 k-points, light settings) to 26 s (32 k-points) on 4 vCPUs (Intel Xeon), summing to 71 s.", "PBEsol+U single point (24 atoms, 144 k-points, spin-polarised): 9 s on 16 vCPUs (AMD EPYC).", "PBEsol+U search for the lowest filling of the orbitals, 2 runs (24 atoms, 12 k-points, spin-polarised, light settings): 10 s to 2.0 min each on 4 vCPUs (Intel Xeon).", "PBEsol+U relaxation (24 atoms, 32 k-points, spin-polarised, 5 steps): 17 s on 16 vCPUs (Intel Xeon).", "PBEsol+U single point with band energies, 2 runs (24 atoms, 144 k-points, spin-polarised): 30 s (bands at 16 k-points) and 42 s (bands at 103 k-points) on 16 vCPUs (Intel Xeon).", "PBEsol+U DFPT permittivity and Born charges with their ground state (24 atoms, 105 k-points, further k-points of its own for the field's response, spin-polarised): 90 s on 16 vCPUs (Intel Xeon).", "phono3py and FourPhonon, phonon Boltzmann transport with three-phonon scattering and randomly sampled four-phonon processes, after a fit of force constants to given forces (12 atoms, 729 three-phonon q-points): 6.0 min on 16 vCPUs (AMD EPYC).", "Together these used 30 vCPU-hours."]}}